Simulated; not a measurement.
{"formula": "Ag2Cr2O7", "space_group": "P-1", "property": "effective masses", "method": {"name": "r²SCAN without spin–orbit coupling or phonons, as the bare bands' conductivity masses, averaged over each edge's carriers at 300 K", "program": "The DFT code and BoltzTraP2 26.3.1"}, "notes": ["A carrier's mass is the harmonic mean over directions.", "The distance to the next band is the least at one k-point, among the states within 0.1 eV of the edge.", "Coordinates of k are in the reciprocal axes of the conventional cell.", "The remaining notes are on the crystal's structure and ground state.", "The gap in r²SCAN is typically 20 to 30% too narrow, by our tests."], "caution": "Some of these results are doubtful; see the notes after them.", "values": {"electron_mass_mₑ": 5.1, "electron_masses_by_direction_mₑ": {"at 42° from b": 3.9, "at 11° from c": 4.7, "at 42° from the normal to the bc plane": 8.9}, "electron_density_of_states_mass_mₑ": 9.0, "effective_density_of_conduction_states_at_300_K_per_cm3": 6.7e+20, "conduction_bottom_at": "near k = (0.11, 0.22, 0.07)", "distance_to_the_next_conduction_band_eV": 0.02, "hole_mass_mₑ": 3.3, "hole_masses_by_direction_mₑ": {"at 45° from b": 1.8, "at 33° from the normal to the ab plane": 4.2, "at 30° from the normal to the bc plane": 9.7}, "hole_density_of_states_mass_mₑ": 5.0, "effective_density_of_valence_states_at_300_K_per_cm3": 2.8e+20, "valence_top_at": "near k = (−0.06, 0.08, 0.36)", "distance_to_the_next_valence_band_eV": 0.09}, "structure": {"cell": {"a": 6.529, "b": 6.843, "c": 7.091, "alpha": 91.83, "beta": 112.16, "gamma": 94.39}, "sites": [["Ag", "2i", 0.2327, 0.1306, 0.4544], ["Ag", "2i", 0.2549, 0.6505, 0.181], ["Cr", "2i", 0.2555, 0.1594, 0.9809], ["Cr", "2i", 0.3, 0.6559, 0.6852], ["O", "2i", 0.0463, 0.6394, 0.6637], ["O", "2i", 0.1278, 0.3508, -0.0031], ["O", "2i", 0.1666, 0.0674, 0.7485], ["O", "2i", 0.231, 0.0016, 0.1398], ["O", "2i", 0.343, 0.7955, 0.5174], ["O", "2i", 0.3882, 0.4424, 0.6659], ["O", "2i", 0.4609, 0.7566, 0.9358]], "relaxed_in": "r²SCAN", "starting_structure": "a measured one from the Crystallography Open Database"}, "ground_state": {"method": "r²SCAN", "program": "dft", "energy_above_hull_meV_per_atom": 0, "magnetic_order": "none"}, "notes_on_the_results": {"notes": ["HSE06 puts the conduction bottom at Γ, so the electrons' masses may differ from these."], "on_the_method": {"known_error": "We have no test on bands as narrow as its electrons' and holes', whose masses depend strongly on the functional, and whose real carriers often hop as small polarons."}}, "run_times": {"this_property": ["r²SCAN single point with band energies, 5 runs (22 atoms, 36 k-points): from 12 s (bands at 91 k-points) to 31 s (bands at 296 k-points) on 16 vCPUs (AMD EPYC), summing to 1.8 min.", "r²SCAN single point with band energies (22 atoms, 36 k-points, bands at 2 k-points): 11 s on 4 vCPUs (AMD EPYC).", "BoltzTraP2, band interpolation and Boltzmann transport (22 atoms, 10 bands, 611 irreducible k-points): 10 s on 4 vCPUs (AMD EPYC).", "Together these used 29 vCPU-minutes."]}}